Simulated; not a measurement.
{"formula": "Co4InAs3", "space_group": "Imm2", "property": "magnetic ground state among collinear orders", "method": {"name": "r²SCAN", "program": "dft", "known_error": "On metals of V to Ni other than oxides and halides in our tests, it told rightly whether a magnet has a net moment or is an antiferromagnet in 82 of 96, made strong magnets' net moments 14% too large on average, and gave moments to 13 of 22 that have no magnetic order. Its competing phases and elements may have used any of our builds. Put on one zero, their energies agreed within 0.13 meV per atom in nine of ten, but about one magnetic run in fifty ended in another state."}, "notes": ["The moments are spins alone, and a site's is that within a sphere whose radius is about 0.4 of its atom's shortest bond.", "A label such as Co1 counts that element's sites, in the structure's order.", "r²SCAN puts the magnetic metals Cr, Fe and Co too low in energy beside many of their compounds, so one that has been made can seem unstable, most of all where that element is among its competing phases.", "Plain r²SCAN's moments in the antiferromagnetic metals that we tested were about right where the measured ones are large, but 1 to 2 μB too high where those are about 2 μB or less. Plain r²SCAN also gives moments, small or large, to many metals that have no magnetic order."], "caution": "Some of these results are doubtful; see the notes after them.", "values": {"magnetic_order": "antiferromagnetic", "kind_of_order_is_decided_in_this_method": true, "net_moment_μB_per_formula_unit": 0.0, "site_moments_μB": {"Co1": [0.17, -0.17], "Co2": [0.66, -0.66]}, "list_of_orders": [{"order": "the ground state's order (spins opposed in none of the Co1–Co2 pairs at 2.54 Å, none of the Co1–Co1 pairs at 2.76 Å, all of the Co1–Co2 pairs at 2.94 Å and none of the Co2–Co2 pairs at 3.09 Å)", "energy_meV_per_magnetic_atom": -1.5}, {"order": "spins opposed in all of the Co1–Co2 pairs at 2.54 Å, none of the Co1–Co1 pairs at 2.76 Å, all of the Co1–Co2 pairs at 2.94 Å and none of the Co2–Co2 pairs at 3.09 Å (0.5 μB on Co)", "energy_meV_per_magnetic_atom": 0}, {"order": "spins opposed in all of the Co1–Co2 pairs at 2.54 Å, all of the Co1–Co1 pairs at 2.76 Å, half of the Co1–Co2 pairs at 2.94 Å and none of the Co2–Co2 pairs at 3.09 Å (0.5 μB on Co)", "energy_meV_per_magnetic_atom": 4.7}]}, "structure": {"cell": {"a": 3.466, "b": 10.774, "c": 6.009}, "sites": [["Co", "4d", 0, 0.1282, 0], ["Co", "4d", 0, 0.3565, 0.1047], ["In", "2a", 0, 0, 0.387], ["As", "2b", 0, 0.5, 0.3787], ["As", "4d", 0, 0.2823, 0.727]], "relaxed_in": "r²SCAN", "starting_structure": "a calculated one, made by putting other elements into a structure from the Materials Project or the Crystallography Open Database and relaxing it with the learned potential PET-OMat"}, "ground_state": {"method": "r²SCAN", "program": "dft", "energy_above_hull_meV_per_atom": 74}, "notes_on_the_results": {"notes": ["By their coarse meshes of k-points, the list's energies can be several meV off.", "Spins are parallel out to 3.47 Å, and opposed in all of the Co2–Co2 pairs at 4.16 Å and in none at 4.64 Å. That leaves out the Co atoms with smaller moments. The spins form alternating (001) layers, 3.0 Å apart.", "This is the lowest state found from 18 collinear starts. The list's distances and energies, per magnetic atom, are from rougher runs with fewer k-points, on the structure relaxed from parallel spins. With the full k-points, and relaxed only where that promised a gain, this state lies 1.4 meV per magnetic atom below the state that parallel spins led to. Relaxing this order promised next to no gain, so its structure is the one to which the parallel start relaxed. Some spins of a parallel start turned over by themselves, so there is no relaxed parallel state to compare with. The list leaves out further states, from +9.2 up. The atoms that count as magnetic here are half of the Co."]}}